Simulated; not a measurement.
{"series": "Core levels of the products of the adsorption of InMe3 on bare Cu", "what_changes": "the face", "about": "These values are gathered from the members' own records, and the series may have further members that aren't given here. A pair of members is compared in the methods that have both. The methods disagree on it if two put it in opposite orders, each by more than any stated margin, and it's otherwise too close to tell if one is within that margin. Signs are counted likewise. A percentage is null where the mean size is within the margin. Agreement between methods doesn't show that they're right.", "quantities": [{"quantity": "In 3d5/2 binding energy from the Fermi level, in eV", "methods_and_checks": ["Plane-wave PAW DFT in VASP 6.6.1, as the difference of total energies with and without a core hole, corrected on a surface for the hole's periodic images. Each functional takes the same structure, which r²SCAN+rVV10 in our DFT code relaxed, mostly from a learned potential's proposal. Each element's binding energies are tied to one measured line, so the functionals' agreement on their size shows little, and it's their changes between members that test them. The runs have a frozen core, and on our test molecules r²SCAN's 2p shifts of Al, Si, P and S were on average 6 to 7% larger than all-electron PySCF's, by up to 0.6 eV, and some metals' were off by as large a share or more. A small shift whose initial- and final-state parts nearly cancel can be off by a larger one. A member with unlike atoms of an element gives the sort that its note names. Unless the quantity names an element, that atom can be of another element from one member to the next, as the one that binds comes first. Outside metals each face has its own zero, its vacuum level, so a change of binding energy between faces includes that of their potentials, and spectra wouldn't show it as it stands. Members can differ in their site and coverage, and their own records have the known errors."], "members": [{"member": "bare Cu(111)", "note": "3d5/2 of In in CH3In, bonded to C, and to 3 Cu of the surface; its sort is unchecked against measurements", "r²SCAN": 444.07, "RPBE": 444.12, "PBEsol": 444.13}, {"member": "bare Cu(100)", "note": "3d5/2 of In in CH3In, bonded to C, and to 4 Cu of the surface; its sort is unchecked against measurements", "r²SCAN": 444.14, "RPBE": 444.16, "PBEsol": 444.15}], "agreement": {"margin": 0.1, "all methods": {"on_each_member's_sign": {"agree": 2, "disagree": 0}, "on_each_pair's_order": {"agree": 0, "disagree": 0, "too_close_to_tell": 1}}, "RPBE against r²SCAN": {"on_each_member's_sign": {"agree": 2, "disagree": 0}, "on_each_pair's_order": {"agree": 0, "disagree": 0, "too_close_to_tell": 1}, "mean_difference": 0.035, "mean_absolute_difference_as_percent_of_the_mean_size": 0.0, "mean_absolute_difference_in_changes_between_members_as_percent_of_their_mean_size": null}, "PBEsol against r²SCAN": {"on_each_member's_sign": {"agree": 2, "disagree": 0}, "on_each_pair's_order": {"agree": 0, "disagree": 0, "too_close_to_tell": 1}, "mean_difference": 0.035, "mean_absolute_difference_as_percent_of_the_mean_size": 0.0, "mean_absolute_difference_in_changes_between_members_as_percent_of_their_mean_size": null}}}, {"quantity": "shift from free InMe3's In bonded to 3 C, in eV", "methods_and_checks": ["Plane-wave PAW DFT in VASP 6.6.1, as the difference of total energies with and without a core hole, corrected on a surface for the hole's periodic images. Each functional takes the same structure, which r²SCAN+rVV10 in our DFT code relaxed, mostly from a learned potential's proposal. Each element's binding energies are tied to one measured line, so the functionals' agreement on their size shows little, and it's their changes between members that test them. The runs have a frozen core, and on our test molecules r²SCAN's 2p shifts of Al, Si, P and S were on average 6 to 7% larger than all-electron PySCF's, by up to 0.6 eV, and some metals' were off by as large a share or more. A small shift whose initial- and final-state parts nearly cancel can be off by a larger one. A member with unlike atoms of an element gives the sort that its note names. Unless the quantity names an element, that atom can be of another element from one member to the next, as the one that binds comes first. Outside metals each face has its own zero, its vacuum level, so a change of binding energy between faces includes that of their potentials, and spectra wouldn't show it as it stands. Members can differ in their site and coverage, and their own records have the known errors."], "members": [{"member": "bare Cu(111)", "note": "3d5/2 of In in CH3In, bonded to C, and to 3 Cu of the surface; counted from free InMe3's In bonded to 3 C; its sort is unchecked against measurements", "r²SCAN": -1.57, "RPBE": -1.67, "PBEsol": -1.46}, {"member": "bare Cu(100)", "note": "3d5/2 of In in CH3In, bonded to C, and to 4 Cu of the surface; counted from free InMe3's In bonded to 3 C; its sort is unchecked against measurements", "r²SCAN": -1.77, "RPBE": -1.86, "PBEsol": -1.67}], "agreement": {"margin": 0.1, "all methods": {"on_each_member's_sign": {"agree": 2, "disagree": 0}, "on_each_pair's_order": {"agree": 1, "disagree": 0}}, "RPBE against r²SCAN": {"on_each_member's_sign": {"agree": 2, "disagree": 0}, "on_each_pair's_order": {"agree": 1, "disagree": 0}, "mean_difference": -0.095, "mean_absolute_difference_as_percent_of_the_mean_size": 5.7, "mean_absolute_difference_in_changes_between_members_as_percent_of_their_mean_size": 5.0}, "PBEsol against r²SCAN": {"on_each_member's_sign": {"agree": 2, "disagree": 0}, "on_each_pair's_order": {"agree": 1, "disagree": 0}, "mean_difference": 0.105, "mean_absolute_difference_as_percent_of_the_mean_size": 6.3, "mean_absolute_difference_in_changes_between_members_as_percent_of_their_mean_size": 5.0}}}, {"quantity": "C 1s binding energy from the Fermi level, in eV", "methods_and_checks": ["Plane-wave PAW DFT in VASP 6.6.1, as the difference of total energies with and without a core hole, corrected on a surface for the hole's periodic images. Each functional takes the same structure, which r²SCAN+rVV10 in our DFT code relaxed, mostly from a learned potential's proposal. Each element's binding energies are tied to one measured line, so the functionals' agreement on their size shows little, and it's their changes between members that test them. The runs have a frozen core, and on our test molecules r²SCAN's 2p shifts of Al, Si, P and S were on average 6 to 7% larger than all-electron PySCF's, by up to 0.6 eV, and some metals' were off by as large a share or more. A small shift whose initial- and final-state parts nearly cancel can be off by a larger one. A member with unlike atoms of an element gives the sort that its note names. Unless the quantity names an element, that atom can be of another element from one member to the next, as the one that binds comes first. Outside metals each face has its own zero, its vacuum level, so a change of binding energy between faces includes that of their potentials, and spectra wouldn't show it as it stands. Members can differ in their site and coverage, and their own records have the known errors."], "members": [{"member": "bare Cu(111)", "note": "1s of C in CH3, bonded to 3 H, and to 3 Cu of the surface; its sort is unchecked against measurements", "r²SCAN": 283.72, "RPBE": 283.82, "PBEsol": 283.85}, {"member": "bare Cu(100)", "note": "1s of C in CH3, bonded to 3 H, and to 2 Cu of the surface; its sort is unchecked against measurements", "r²SCAN": 283.47, "RPBE": 283.55, "PBEsol": 283.59}], "agreement": {"margin": 0.1, "all methods": {"on_each_member's_sign": {"agree": 2, "disagree": 0}, "on_each_pair's_order": {"agree": 1, "disagree": 0}}, "RPBE against r²SCAN": {"on_each_member's_sign": {"agree": 2, "disagree": 0}, "on_each_pair's_order": {"agree": 1, "disagree": 0}, "mean_difference": 0.09, "mean_absolute_difference_as_percent_of_the_mean_size": 0.0, "mean_absolute_difference_in_changes_between_members_as_percent_of_their_mean_size": 8.0}, "PBEsol against r²SCAN": {"on_each_member's_sign": {"agree": 2, "disagree": 0}, "on_each_pair's_order": {"agree": 1, "disagree": 0}, "mean_difference": 0.125, "mean_absolute_difference_as_percent_of_the_mean_size": 0.0, "mean_absolute_difference_in_changes_between_members_as_percent_of_their_mean_size": 4.0}}}, {"quantity": "shift from free InMe3's C bonded to 3 H and In, in eV", "methods_and_checks": ["Plane-wave PAW DFT in VASP 6.6.1, as the difference of total energies with and without a core hole, corrected on a surface for the hole's periodic images. Each functional takes the same structure, which r²SCAN+rVV10 in our DFT code relaxed, mostly from a learned potential's proposal. Each element's binding energies are tied to one measured line, so the functionals' agreement on their size shows little, and it's their changes between members that test them. The runs have a frozen core, and on our test molecules r²SCAN's 2p shifts of Al, Si, P and S were on average 6 to 7% larger than all-electron PySCF's, by up to 0.6 eV, and some metals' were off by as large a share or more. A small shift whose initial- and final-state parts nearly cancel can be off by a larger one. A member with unlike atoms of an element gives the sort that its note names. Unless the quantity names an element, that atom can be of another element from one member to the next, as the one that binds comes first. Outside metals each face has its own zero, its vacuum level, so a change of binding energy between faces includes that of their potentials, and spectra wouldn't show it as it stands. Members can differ in their site and coverage, and their own records have the known errors."], "members": [{"member": "bare Cu(111)", "note": "1s of C in CH3, bonded to 3 H, and to 3 Cu of the surface; counted from free InMe3's C bonded to 3 H and In; its sort is unchecked against measurements", "r²SCAN": -0.77, "RPBE": -0.9, "PBEsol": -0.7}, {"member": "bare Cu(100)", "note": "1s of C in CH3, bonded to 3 H, and to 2 Cu of the surface; counted from free InMe3's C bonded to 3 H and In; its sort is unchecked against measurements", "r²SCAN": -1.3, "RPBE": -1.41, "PBEsol": -1.2}], "agreement": {"margin": 0.1, "all methods": {"on_each_member's_sign": {"agree": 2, "disagree": 0}, "on_each_pair's_order": {"agree": 1, "disagree": 0}}, "RPBE against r²SCAN": {"on_each_member's_sign": {"agree": 2, "disagree": 0}, "on_each_pair's_order": {"agree": 1, "disagree": 0}, "mean_difference": -0.12, "mean_absolute_difference_as_percent_of_the_mean_size": 11.6, "mean_absolute_difference_in_changes_between_members_as_percent_of_their_mean_size": 3.8}, "PBEsol against r²SCAN": {"on_each_member's_sign": {"agree": 2, "disagree": 0}, "on_each_pair's_order": {"agree": 1, "disagree": 0}, "mean_difference": 0.085, "mean_absolute_difference_as_percent_of_the_mean_size": 8.2, "mean_absolute_difference_in_changes_between_members_as_percent_of_their_mean_size": 5.7}}}, {"quantity": "shift from the substrate's own line, of a surface atom that the species has changed, in eV", "methods_and_checks": ["Plane-wave PAW DFT in VASP 6.6.1, as the difference of total energies with and without a core hole, corrected on a surface for the hole's periodic images. Each functional takes the same structure, which r²SCAN+rVV10 in our DFT code relaxed, mostly from a learned potential's proposal. Each element's binding energies are tied to one measured line, so the functionals' agreement on their size shows little, and it's their changes between members that test them. The runs have a frozen core, and on our test molecules r²SCAN's 2p shifts of Al, Si, P and S were on average 6 to 7% larger than all-electron PySCF's, by up to 0.6 eV, and some metals' were off by as large a share or more. A small shift whose initial- and final-state parts nearly cancel can be off by a larger one. A member with unlike atoms of an element gives the sort that its note names. Unless the quantity names an element, that atom can be of another element from one member to the next, as the one that binds comes first. Outside metals each face has its own zero, its vacuum level, so a change of binding energy between faces includes that of their potentials, and spectra wouldn't show it as it stands. Members can differ in their site and coverage, and their own records have the known errors."], "members": [{"member": "bare Cu(111)", "note": "2p3/2 of surface Cu bonded to 9 Cu, and to C of the species; its sort is unchecked against measurements", "r²SCAN": -0.18, "RPBE": -0.17, "PBEsol": -0.17}, {"member": "bare Cu(100)", "note": "2p3/2 of surface Cu bonded to 8 Cu, and to C and In of the species; its sort is unchecked against measurements", "r²SCAN": -0.03, "RPBE": -0.04, "PBEsol": -0.03}], "agreement": {"margin": 0.1, "all methods": {"on_each_member's_sign": {"agree": 1, "disagree": 0, "too_close_to_tell": 1}, "on_each_pair's_order": {"agree": 1, "disagree": 0}}, "RPBE against r²SCAN": {"on_each_member's_sign": {"agree": 1, "disagree": 0, "too_close_to_tell": 1}, "on_each_pair's_order": {"agree": 1, "disagree": 0}, "mean_difference": 0.0, "mean_absolute_difference_as_percent_of_the_mean_size": 9.5, "mean_absolute_difference_in_changes_between_members_as_percent_of_their_mean_size": 13.3}, "PBEsol against r²SCAN": {"on_each_member's_sign": {"agree": 1, "disagree": 0, "too_close_to_tell": 1}, "on_each_pair's_order": {"agree": 1, "disagree": 0}, "mean_difference": 0.005, "mean_absolute_difference_as_percent_of_the_mean_size": 4.8, "mean_absolute_difference_in_changes_between_members_as_percent_of_their_mean_size": 6.7}}}]}